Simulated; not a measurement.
{"formula": "MgTe", "space_group": "P6_3/m", "property": "lattice thermal conductivity", "of": {"temperature_K": 300}, "method": {"name": "the phonons' Boltzmann equation with three-phonon, four-phonon and isotope scattering, and wave-like tunnelling between branches, on forces from r²SCAN+rVV10", "program": "The DFT code, phono3py 4.13 and FourPhonon 1.3, with our own scripts for the force constants", "known_error": "In our test of r²SCAN near 300 K on 44 crystals that are bonded in three dimensions, it lay typically 13% above single crystals' measured values and 50% above polycrystals', and one in ten was off by a factor of 2."}, "notes": ["The conductivity is a mean over directions, for the perfect lattice as it is at 0 K, whether or not that survives to this temperature.", "The force constants were fitted to the forces in 90 randomly displaced supercells, with Born charges found by perturbation theory with r²SCAN.", "The strongest bonds set the cubic forces' share, which says little of a loosely held atom.", "The carriers' medians are weighted by the heat that each mode carries, and that of the free path needn't be the product of the other two. These medians follow whichever modes still carry the heat, so more scattering can raise them.", "The carriers' speed along a direction is only its part that way, and the figures that name no direction are of the mean.", "Branches are counted from the lowest at each wavevector.", "The phonons' mesh has 735 wavevectors, and a listed mode's share of the heat is that of all its equivalent wavevectors together. The modes nearest Γ also stand for the longer waves that the mesh misses, so their shares, and those of the lowest frequencies, depend on the mesh. The four-phonon rates are sampled at random, so the lifetime and share of a mode that is scattered mostly that way can be far off.", "Tunnelling between branches is in the conductivity, and is left out of the shares of the heat and of the medians.", "Wavevectors q are in the reciprocal axes of the conventional cell.", "The values leave out spin–orbit coupling.", "The remaining notes are on the crystal's structure and ground state.", "The gap in r²SCAN+rVV10 is typically 20 to 30% too narrow, by our tests.", "With spin–orbit coupling a gap in r²SCAN+rVV10 is usually too narrow, so it needn't be nearer the real one than the gap without."], "caution": "The crystal's structure or ground state is in some doubt; see the notes after the results.", "values": {"conductivity_W_per_m_K": 1.9, "conductivity_by_axis_W_per_m_K": {"a": 1.3, "b": 1.3, "c": 3.2}, "isotopically_pure_conductivity_W_per_m_K": 2.0, "conductivity_in_100_nm_grains_W_per_m_K": 1.3, "conductivity_by_axis_within_one_100_nm_grain_W_per_m_K": {"a": 0.76, "b": 0.76, "c": 2.4}, "frequency_below_which_heat_is_carried_in_100_nm_grains_cm-1": {"50%": 38, "90%": 108}, "percent_of_heat_by_the_lowest_three_branches_in_100_nm_grains": 39, "lattice_thermal_diffusivity_mm2_per_s": 2.0, "isochoric_heat_capacity_MJ_per_m3_K": 0.97, "heat_carriers": {"median_free_path_nm": 30, "median_speed_km_per_s": 1.4, "median_lifetime_ps": 19, "percent_of_heat_capacity_that_carries_half_the_heat": 2.0}, "heat_carriers_along_the_best_direction": {"median_speed_km_per_s": 1.2, "median_lifetime_ps": 13, "percent_of_heat_capacity_that_carries_half_the_heat": 3.0}, "heat_carriers_along_the_worst_direction": {"median_speed_km_per_s": 1.1, "median_lifetime_ps": 45, "percent_of_heat_capacity_that_carries_half_the_heat": 0.31}, "frequency_below_which_heat_is_carried_cm-1": {"50%": 28, "90%": 95}, "percent_of_heat_by_frequency_cm-1": {"0 to 20": 34, "20 to 40": 31, "40 to 60": 11, "60 to 80": 10, "80 to 100": 6, "100 to 120": 4, "over 120": 5}, "percent_of_heat_by_branch": {"1": 19, "2": 23, "3": 13, "4": 5, "5": 5, "6": 4, "7 to 36": 30}, "modes_that_carry_the_most_heat": [{"branch": 2, "at": "q = (1/7, 0, 1/15)", "equivalent_wavevectors": 12, "frequency_cm-1": 11, "speed_km_per_s": 1.6, "lifetime_ps": 160, "percent_of_heat": 4.9}, {"branch": 3, "at": "q = (1/7, 0, 0)", "equivalent_wavevectors": 6, "frequency_cm-1": 16, "speed_km_per_s": 3.1, "lifetime_ps": 66, "percent_of_heat": 4.4}, {"branch": 2, "at": "q = (1/7, 0, 0)", "equivalent_wavevectors": 6, "frequency_cm-1": 8, "speed_km_per_s": 1.6, "lifetime_ps": 200, "percent_of_heat": 3.5}, {"branch": 1, "at": "q = (1/7, 0, 1/15)", "equivalent_wavevectors": 12, "frequency_cm-1": 10, "speed_km_per_s": 1.5, "lifetime_ps": 120, "percent_of_heat": 3.4}, {"branch": 1, "at": "q = (1/7, 0, 0)", "equivalent_wavevectors": 6, "frequency_cm-1": 7, "speed_km_per_s": 1.4, "lifetime_ps": 230, "percent_of_heat": 2.9}, {"branch": 3, "at": "q = (1/7, 0, 1/15)", "equivalent_wavevectors": 12, "frequency_cm-1": 24, "speed_km_per_s": 3.3, "lifetime_ps": 19, "percent_of_heat": 2.5}, {"branch": 3, "at": "q = (0, 0, 1/15)", "equivalent_wavevectors": 2, "frequency_cm-1": 18, "speed_km_per_s": 3.7, "lifetime_ps": 50, "percent_of_heat": 1.7}, {"branch": 2, "at": "q = (1/7, 1/7, 1/15)", "equivalent_wavevectors": 12, "frequency_cm-1": 16, "speed_km_per_s": 1.7, "lifetime_ps": 56, "percent_of_heat": 1.5}], "heat_capacity_weighted_anharmonic_linewidth_percent_of_frequency": 1.7, "cubic_forces_at_classical_thermal_displacements_percent_of_harmonic": 24, "four_phonon_percent_of_heat_carrying_phonons_scattering": 24, "tunnelling_percent_of_conductivity": 4}, "structure": {"cell": {"a": 10.948, "c": 4.629}, "sites": [["Mg", "6h", 0.0685, 0.4217, 0.25], ["Te", "6h", 0.0918, 0.6903, 0.25]], "relaxed_in": "r²SCAN+rVV10", "starting_structure": "a calculated one from the Alexandria database"}, "ground_state": {"method": "r²SCAN+rVV10", "program": "dft", "energy_above_hull_meV_per_atom": 101, "magnetic_order": "none"}, "notes_on_the_results": {"notes": ["The conductivity would be 38% higher without four-phonon scattering, and 2% lower in the relaxation-time approximation.", "Our own correction for the longest sound waves, which phono3py's mesh samples poorly, gives 10% of the conductivity.", "The grains' walls are taken to scatter every phonon. The conductivity in grains includes 0.08 W/(m K) of tunnelling, which was calculated again with the walls' scattering added to the modes' widths. The values by axis within one grain include tunnelling.", "Tunnelling isn't calculated again for the mean values without four-phonon scattering and with one isotope of each element, but is held at 0.08 W/(m K).", "By the fitted force constants, the lowest optical mode at Γ is 32 cm⁻¹, moving the atoms mostly perpendicular to c, with 86% of its kinetic energy on Te and 14% on Mg; and the lowest mode of the waves that double the cell, at M, is 16 cm⁻¹, moving the atoms mostly perpendicular to c, with 86% of its kinetic energy on Te and 14% on Mg. Under 40 cm⁻¹ the fit can be off by tens of cm⁻¹, and can hide a weak instability. A mode can be low because its atoms are heavy, so these shares needn't show which atom is held most loosely.", "A separate calculation of its harmonic spectrum, by frozen waves, found no imaginary mode at its own wavevectors.", "The remaining notes are on the crystal's structure and ground state.", "The crystal lies 101 meV per atom above another structure of this formula, a measured one (COD 1538744) in space group P6_3mc."]}, "run_times": {"this_property": ["Drawing of randomly displaced supercells: 1 s on 4 vCPUs (Intel Xeon).", "r²SCAN+rVV10 single point, 94 runs: from 8 s (48 atoms, 4 k-points) to 70 s (60 atoms, 9 k-points) on 16 vCPUs, summing to 33 min.", "r²SCAN DFPT permittivity and Born charges with their ground state (12 atoms, 45 k-points, further k-points of its own for the field's response): 23 s on 16 vCPUs (AMD EPYC).", "phono3py and FourPhonon, phonon Boltzmann transport with three-phonon scattering and randomly sampled four-phonon processes, after a fit of force constants to given forces (12 atoms, 735 three-phonon q-points): 3.5 min on 16 vCPUs (Intel Xeon).", "Together these used 9.9 vCPU-hours."]}}